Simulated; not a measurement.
{"property": "binding energies and charge levels of a defect pair", "host": "silicon", "formula": "Si", "space_group": "Fd-3m", "defect": "Au on a site of Si next to Sn on a site of Si", "symbol": "Au_Si–Sn_Si", "method": "The defects' values and the gaps are calculated by DFT, and not measured. The main ones are the hybrid HSE06's, with r²SCAN's beside them where those were obtained. The program is the DFT code (and for some runs version 0.2.0), a plane-wave PAW code, at 420 eV, with one mean-value k-point in each supercell. In every functional the cell is held at r²SCAN's lattice, and the host's sites and the distances between them are r²SCAN's. At each charge r²SCAN relaxed many starts in the small cell (sites, bonds made or broken, spins and random moves), and the best of those in the main cell. HSE06 then relaxed the best few at the charges that might be stable, with further starts where a carrier might settle on one atom. In the main cell the lowest states' energies add r²SCAN's change from that k-point to a 2×2×2 mesh. Charged cells have Kumagai and Oba's correction (Phys. Rev. B 89, 195205), by our own code, with the static permittivity. Band edges are the perfect crystal's in the same functional, a hybrid's from a coarse mesh plus r²SCAN's change to a fine one, and they aren't shifted to the measured gap. As a check of the size, r²SCAN's lowest structures were relaxed again in the large cell. There is no spin–orbit coupling, dispersion term or vibrational energy. Each run's spin is collinear and fixed. Open shells with no net spin were tried only on dangling bonds in a covalent crystal, or where some moments had turned over by themselves. Holes on separate anions were mostly tried only with parallel spins, so their net spin is undecided.", "known_error": "Against 60 measured levels of pairs, most of them in Si and none a deep one in an oxide, this method's HSE06 missed by 0.09 eV on average and by at most 0.42, so close levels or spins may be in the wrong order, and 14 of the 60 came out metastable or at or beyond a band's edge. Against 18 measured binding energies HSE06 missed by 0.21 eV on average and by at most 0.74, nearly always binding too strongly. Other functionals' values weren't checked against measurements. Levels in wide-gap oxides and nitrides are probably less sure, since they move with the share of exact exchange. The large cell moved about 95% of r²SCAN's levels and bindings by 0.09 eV or less, though it tends to move a layered host's further. Searching 61 defects again, with three times the random moves, found a lower state in HSE06 for 5 of them, by 0.2 to 0.5 eV, and at 7 of 183 stable charges.", "definitions": "The two parts are nearest neighbours of their kinds of site, and an interstitial lies beside its partner or on an atom beside it. A binding energy is the separate parts' energy less the pair's, so it's positive where they attract. At a fixed charge the parts share it in the cheapest way that their counted states allow, which may leave a hole (h⁺) or an electron (e⁻) to the crystal. At a given Fermi level each has its own stable charge, and electrons come and go at that level. A neutral defect is the lowest of its neutral state and its charged ones with their carriers given to the crystal, at the band's edge or self-trapped. Each charge has the lowest sites, shape and spin that were found for it, so a level may join states on unlike sites. Levels are thermodynamic. Stable charges, structures and unlabelled values are HSE06's. A level at or just beyond an edge is of a localised state, and may lie inside the real gap, above all where HSE06's is too narrow. Another functional's values are for the same charges, from its own valence band, and may lie outside its own gap. They're left out where no such state was obtained in it, or its lowest isn't counted. A state isn't counted if a carrier has over 30% of its weight spread on the far half of the atoms, so shallow, hydrogen-like levels are missing, and such a donor or acceptor shows as charged across the gap. Nor is one in which the host breaks down at an extreme charge, by joining its anions with more holes than the parts bring or by further atoms leaving their sites, though most that have a milder charge's shape do count, as do most pairs with v_O at +2. Such states weren't searched in full. A state's energy is its cell's less the perfect cell's, with its electrons exchanged at the valence band's top and no reservoir for its atoms. Its nearest atoms are in Å from its middle. An atom's moment is the spin in its share of the cell, which can be a neighbour's dangling bond's. A small v is a vacancy.", "notes_with_values_in_HSE06_unless_they_name_another_method": ["Some of these results are doubtful; see the notes after them."], "band_gap_eV": {"HSE06": 1.14, "r2SCAN": 0.77}, "binding_energies": {"at_fixed_charge": [{"reaction": "Au_Si(+1) + Sn_Si(0) → Au_Si–Sn_Si(+1)", "binding_eV": {"HSE06": 0.41, "r2SCAN": 0.33, "r2SCAN_in_the_large_cell": 0.33}}, {"reaction": "Au_Si(0) + Sn_Si(0) → Au_Si–Sn_Si(0)", "binding_eV": {"HSE06": 0.25, "r2SCAN": 0.22, "r2SCAN_in_the_large_cell": 0.25}}, {"reaction": "Au_Si(-1) + Sn_Si(0) → Au_Si–Sn_Si(-1)", "binding_eV": {"HSE06": 0.19, "r2SCAN": 0.17, "r2SCAN_in_the_large_cell": 0.18}}], "by_fermi_level_in_HSE06": [{"fermi_level": "the valence band's top", "reaction": "Au_Si(+1) + Sn_Si(0) → Au_Si–Sn_Si(+1)", "binding_eV": {"HSE06": 0.41}}, {"fermi_level": "mid-gap", "reaction": "Au_Si(0) + Sn_Si(0) → Au_Si–Sn_Si(0)", "binding_eV": {"HSE06": 0.25}}, {"fermi_level": "the conduction band's bottom", "reaction": "Au_Si(-1) + Sn_Si(0) → Au_Si–Sn_Si(-1)", "binding_eV": {"HSE06": 0.19}}], "between_neutral_defects_in_HSE06": {"binding_eV": {"HSE06": 0.25}, "with_their_carriers_in_the_crystal": []}}, "stable_charges_in_HSE06": [1, 0, -1], "charge_transition_levels": [{"transition": "(+1/0)", "above_valence_band_eV": {"HSE06": 0.35, "r2SCAN": 0.19, "r2SCAN_in_the_large_cell": 0.18}, "below_conduction_band_in_HSE06_eV": 0.79}, {"transition": "(0/-1)", "above_valence_band_eV": {"HSE06": 0.74, "r2SCAN": 0.57, "r2SCAN_in_the_large_cell": 0.58}, "below_conduction_band_in_HSE06_eV": 0.41}], "levels_at_or_just_beyond_an_edge_in_HSE06": [{"transition": "(+2/+1)", "above_valence_band_eV": {"HSE06": -0.08, "r2SCAN": -0.15, "r2SCAN_in_the_large_cell": -0.11}, "below_conduction_band_in_HSE06_eV": 1.22}], "parts_alone": {"Au_Si": {"stable_charges_in_HSE06": [1, 0, -1], "charge_transition_levels": [{"transition": "(+1/0)", "above_valence_band_eV": {"HSE06": 0.19, "r2SCAN": 0.08, "r2SCAN_in_the_large_cell": 0.1}, "below_conduction_band_in_HSE06_eV": 0.96}, {"transition": "(0/-1)", "above_valence_band_eV": {"HSE06": 0.68, "r2SCAN": 0.52, "r2SCAN_in_the_large_cell": 0.51}, "below_conduction_band_in_HSE06_eV": 0.46}], "levels_at_or_just_beyond_an_edge_in_HSE06": [{"transition": "(+2/+1)", "above_valence_band_eV": {"HSE06": -0.08, "r2SCAN": -0.15, "r2SCAN_in_the_large_cell": -0.1}, "below_conduction_band_in_HSE06_eV": 1.23}, {"transition": "(-1/-2)", "above_valence_band_eV": {"HSE06": 1.18, "r2SCAN": 0.94, "r2SCAN_in_the_large_cell": 0.93}, "below_conduction_band_in_HSE06_eV": -0.04}]}, "Sn_Si": {"stable_charges_in_HSE06": [0], "charge_transition_levels": []}}, "states": [{"method": "HSE06, with r²SCAN's change to the finer mesh in its energy", "charge": 3, "stable_for_fermi_levels_eV": null, "net_spin_μB": 0, "structure": "One Au lies on a 4-fold site of Si, with 3 Si at 2.46 to 2.47 Å and 1 Sn at 2.71 Å. One Sn lies on a 4-fold site of Si, with 3 Si at 2.55 Å and 1 Au at 2.71 Å. Those two atoms are 2.71 Å apart.", "energy_eV": {"HSE06": -17905.536}, "of_which_Kumagai_Oba_correction_eV": 1.044}, {"method": "HSE06, with r²SCAN's change to the finer mesh in its energy", "charge": 2, "stable_for_fermi_levels_eV": null, "net_spin_μB": 1, "structure": "One Au lies 0.31 Å from a 4-fold site of Si, with 3 Si at 2.43 to 2.45 Å and 1 Sn at 2.71 Å. One Sn lies on a 4-fold site of Si, with 3 Si at 2.54 to 2.55 Å and 1 Au at 2.71 Å. Those two atoms are 2.71 Å apart. Its largest moments, in μB, are 0.26 on Si and 0.18 on Au.", "energy_eV": {"HSE06": -17905.9}, "of_which_Kumagai_Oba_correction_eV": 0.529}, {"method": "HSE06, with r²SCAN's change to the finer mesh in its energy", "charge": 1, "stable_for_fermi_levels_eV": [0.0, 0.35], "net_spin_μB": 2, "structure": "One Au lies 0.33 Å from a 4-fold site of Si, with 3 Si at 2.42 to 2.43 Å and 1 Sn at 2.70 Å. One Sn lies on a 4-fold site of Si, with 3 Si at 2.54 to 2.55 Å and 1 Au at 2.70 Å. Those two atoms are 2.70 Å apart. Its largest moments, in μB, are 0.34 on Au, 0.28 on Si, 0.25 on Si and 0.25 on Si.", "energy_eV": {"HSE06": -17905.979}, "of_which_Kumagai_Oba_correction_eV": 0.18, "nearest_atoms": ["Au -0.78 0.78 0.78", "Sn 0.78 -0.78 -0.78", "Si 0.90 2.00 2.02", "Si -2.02 2.00 -0.90", "Si -2.02 -0.89 2.02", "Si 2.22 0.74 -2.22", "Si 2.21 -2.22 0.76", "Si -0.76 -2.22 -2.21"], "next_state_found": {"method": "HSE06, with r²SCAN's change to the finer mesh in its energy", "higher_by_eV": {"HSE06": 0.01}, "net_spin_μB": 0, "structure": "One Au lies 0.36 Å from a 4-fold site of Si, with 3 Si at 2.36 to 2.42 Å and 1 Sn at 2.70 Å. One Sn lies on a 4-fold site of Si, with 3 Si at 2.54 to 2.55 Å and 1 Au at 2.70 Å. Those two atoms are 2.70 Å apart."}}, {"method": "HSE06, with r²SCAN's change to the finer mesh in its energy", "charge": 0, "stable_for_fermi_levels_eV": [0.35, 0.74], "net_spin_μB": 1, "structure": "One Au lies 0.37 Å from a 4-fold site of Si, with 3 Si at 2.36 to 2.40 Å and 1 Sn at 2.68 Å. One Sn lies on a 4-fold site of Si, with 3 Si at 2.54 to 2.55 Å and 1 Au at 2.68 Å. Those two atoms are 2.68 Å apart. Its largest moments, in μB, are 0.20 on Si, 0.18 on Au and 0.18 on Si.", "energy_eV": {"HSE06": -17905.629}, "of_which_Kumagai_Oba_correction_eV": 0, "nearest_atoms": ["Au 0.79 -0.72 -0.80", "Sn -0.79 0.72 0.80", "Si 2.00 0.93 -1.98", "Si -0.92 -2.02 -1.87", "Si 1.88 -2.01 0.91", "Si -2.25 -0.75 2.26", "Si -2.23 2.20 -0.71", "Si 0.71 2.20 2.23"], "next_state_found": {"method": "HSE06, with r²SCAN's change to the finer mesh in its energy", "higher_by_eV": {"HSE06": 0.14}, "net_spin_μB": 3, "structure": "One Au lies on a 4-fold site of Si, with 3 Si at 2.41 Å and 1 Sn at 2.65 Å. One Sn lies on a 4-fold site of Si, with 3 Si at 2.53 Å and 1 Au at 2.65 Å. Those two atoms are 2.65 Å apart. Its largest moments, in μB, are 0.54 on Au, 0.30 on Si, 0.30 on Si, 0.30 on Si and 0.28 on Sn."}}, {"method": "HSE06, with r²SCAN's change to the finer mesh in its energy", "charge": -1, "stable_for_fermi_levels_eV": [0.74, 1.14], "net_spin_μB": 0, "structure": "One Au lies 0.38 Å from a 4-fold site of Si, with 3 Si at 2.36 to 2.37 Å and 1 Sn at 2.64 Å. One Sn lies on a 4-fold site of Si, with 3 Si at 2.53 to 2.56 Å and 1 Au at 2.64 Å. Those two atoms are 2.64 Å apart.", "energy_eV": {"HSE06": -17904.893}, "of_which_Kumagai_Oba_correction_eV": 0.011, "nearest_atoms": ["Au -0.78 0.72 0.78", "Sn 0.78 -0.72 -0.78", "Si 0.95 1.84 1.94", "Si -1.93 1.84 -0.95", "Si -1.98 -0.93 1.98", "Si 2.27 0.68 -2.27", "Si -0.71 -2.24 -2.21", "Si 2.21 -2.24 0.71"], "next_state_found": {"method": "HSE06, with r²SCAN's change to the finer mesh in its energy", "higher_by_eV": {"HSE06": 0.12}, "net_spin_μB": 2, "structure": "One Sn lies on a 4-fold site of Si, with 3 Si at 2.53 to 2.54 Å and 1 Au at 2.65 Å. One Au lies 0.36 Å from a 4-fold site of Si, with 3 Si at 2.36 to 2.39 Å and 1 Sn at 2.65 Å. Those two atoms are 2.65 Å apart. Its largest moments, in μB, are 0.37 on Au, 0.27 on Sn, 0.24 on Si and 0.21 on Si."}}, {"method": "HSE06, with r²SCAN's change to the finer mesh in its energy", "charge": -2, "stable_for_fermi_levels_eV": null, "net_spin_μB": 1, "structure": "One Sn lies on a 4-fold site of Si, with 3 Si at 2.54 to 2.55 Å and 1 Au at 2.63 Å. One Au lies 0.40 Å from a 4-fold site of Si, with 3 Si at 2.35 Å and 1 Sn at 2.63 Å. Those two atoms are 2.63 Å apart. Its largest moments, in μB, are 0.24 on Sn and 0.19 on Au.", "energy_eV": {"HSE06": -17903.647}, "of_which_Kumagai_Oba_correction_eV": 0.217}], "search": {"charges_tried": [-5, -4, -3, -2, -1, 0, 1, 2, 3, 4, 5], "r2SCAN_relaxations_in_the_small_cell": 378, "r2SCAN_relaxations_in_the_main_cell": 20, "HSE06_relaxations": 9}, "host_crystal": {"lattice": "relaxed in r²SCAN", "primitive_cell_Å": ["0.0000 2.7221 -2.7221", "-2.7221 -2.7221 0.0000", "0.0000 2.7221 2.7221"], "atoms_Å": ["Si -2.0415 0.6805 -2.0416", "Si -0.6805 2.0416 2.0416"], "static_permittivity_in_r2SCAN_xx_yy_zz": [11.7, 11.7, 11.7], "supercells": {"small": {"atoms": 64, "nearest_image_Å": 10.9}, "main": {"atoms": 216, "nearest_image_Å": 16.3, "matrix": [[-3, -6, -3], [-3, 0, 3], [-3, 0, -3]], "k_point": [0.23, -0.23, -0.25]}, "large": {"atoms": 512, "nearest_image_Å": 21.8}}}, "notes_on_the_results": {"notes_with_values_in_HSE06_unless_they_name_another_method": ["Au_Si–Sn_Si(+1) has another spin within 0.1 eV, so its spin is undecided.", "Au_Si(+1) has another spin within 0.1 eV, so its spin is undecided.", "Au_Si(0) has another spin within 0.1 eV, so its spin is undecided.", "Au_Si(-1) has another spin within 0.1 eV, so its spin is undecided."]}, "run_times": ["search of many r²SCAN relaxations, four at a time, in the small cell, 15 runs (64 atoms): 376 to 1,202 s each on 16 vCPUs (AMD EPYC, Intel Xeon).", "r²SCAN relaxation, in the main cell, 24 runs: 70 to 3,495 s each on 8 vCPUs (AMD EPYC, Intel Xeon).", "HSE06 band edges, in the primitive cell (2 atoms): 7 s on 32 vCPUs (AMD EPYC).", "r²SCAN band edges, in the primitive cell, 2 runs (2 atoms): 6 to 14 s each on 32 vCPUs (AMD EPYC).", "HSE06 relaxation, in the main cell, 10 runs: 7 to 18 s each on one H100.", "r²SCAN single point, in the main cell on 2×2×2 k-points, 23 runs: 87 to 304 s each on 16 vCPUs (AMD EPYC, Intel Xeon).", "r²SCAN single point, in the main cell, 9 runs: 68 to 157 s each on 8 vCPUs (AMD EPYC).", "r²SCAN relaxation, in the large cell: 113 s on 32 vCPUs (AMD EPYC).", "r²SCAN relaxation, in the large cell, 5 runs: 12 to 21 s each on one H100."]}